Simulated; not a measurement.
{"formula": "Sr3MnRuO7", "space_group": "I4mm", "property": "band gap", "method": {"name": "HSE06, without phonons or spin–orbit coupling", "program": "dft", "known_error": "In our tests HSE06 left no gap in two magnets that are measured to have one of about 1 eV or more."}, "notes": ["The calculation keeps the crystal's symmetry, so it could miss a gap that needs orbitals or charges to order, or atoms to pair.", "Spin–orbit coupling, which is left out, can open a gap in a partly filled 4d or 5d shell.", "An atomic sphere holds only a third to three quarters of a 4d or 5d ion's spin.", "The remaining notes are on the crystal's structure and ground state.", "r²SCAN+U can choose the wrong magnetic order, or give one to a crystal that really has none."], "caution": "The crystal's structure or ground state is in some doubt; see the notes after the results.", "values": {"band_gap_eV": 0.0, "sizes_of_the_largest_moments_within_atomic_spheres_μB": {"Mn": 3.07, "Ru": 1.35, "O": 0.21}}, "structure": {"cell": {"a": 3.928, "c": 20.036}, "sites": [["Sr", "2a", 0, 0, 0], ["Sr", "2a", 0, 0, 0.1739], ["Sr", "2a", 0, 0, 0.3656], ["Mn", "2a", 0, 0, 0.581], ["Ru", "2a", 0, 0, 0.7764], ["O", "2a", 0, 0, 0.4866], ["O", "2a", 0, 0, 0.6807], ["O", "2a", 0, 0, 0.8744], ["O", "4b", 0, 0.5, 0.085], ["O", "4b", 0, 0.5, 0.2777]], "relaxed_in": "r²SCAN+U (U = 1.7 eV on Mn)", "starting_structure": "a calculated one from the Materials Project"}, "ground_state": {"method": "r²SCAN+U", "program": "dft", "energy_above_hull_meV_per_atom": 10, "band_gap_eV": 0.0, "magnetic_order": "antiferromagnetic", "kind_of_order_is_decided_in_this_method": false}, "notes_on_the_results": {"notes": ["The remaining notes are on the crystal's structure and ground state.", "The magnetic order is undecided, since the lowest states are too close to rank with confidence.", "The crystal comes out as a metal with its U, which suits insulators: a U favours moments, and an order of charges or orbitals that would open a gap can be missed.", "The ground state leaves out spin–orbit coupling, which is strong on Ru, and can change or remove the moments, and with them the order and any gap."]}, "run_times": {"this_property": ["HSE06 single point with band energies, 2 runs (24 atoms, 50 k-points, bands at 5 k-points, spin-polarised): 2.0 min each on 16 vCPUs (AMD EPYC).", "PBEsol+U single point, 6 runs (24 atoms, 16 k-points, spin-polarised): 8 to 17 s each on 4 vCPUs (AMD EPYC), summing to 75 s.", "PBEsol+U search for the lowest filling of the orbitals (24 atoms, 16 k-points, spin-polarised, light settings): 87 s on 4 vCPUs (AMD EPYC).", "Together these used 75 vCPU-minutes."]}}